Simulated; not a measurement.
{"material": "amorphous Al₆₁La₂₅Ti₁₄ oxide", "nominal_atomic_percent": {"Al": 23.74, "La": 9.73, "O": 61.09, "Ti": 5.45}, "how_its_cells_were_made": "The learned potential PET-MAD-S 1.6 cooled 6 melts of about 101 atoms (starting temperature 3300 to 3800 K) at 73 to 84 K/ps, with its pressure corrected to DFT's, to 45% of their starting temperature, and then to 300 K in a few ps. VASP, in r²SCAN+rVV10 without spin, then relaxed each glass's atoms and volume at 0 K. Springs kept the hot anions from pairing. So fast a quench leaves more disorder than a real glass has, and the composition may really crystallise or unmix.", "cell": "Number 2 of 6. One cell's values scatter about the glass's.", "atoms_in_the_cell": {"Al": 23, "La": 9, "O": 60, "Ti": 6}, "structure": {"method": "A learned potential's quench, last relaxed in r²SCAN+rVV10 by our DFT code.", "cubic_cell_side_angstrom": 10.67, "positions_angstrom": {"Al": [[1.35, 1.01, 3.05], [5.72, 10.04, 10.11], [0.28, 8.86, 2.07], [1.66, 3.81, 3.71], [8.32, 3.75, 0.28], [9.38, 2.83, 3.23], [8.74, 3.91, 6.36], [9.46, 7.78, 7.59], [5.65, 6.44, 3.24], [5.6, 4.53, 0.78], [7.68, 6.5, 5.46], [7.13, 2.14, 5.57], [0.26, 4.5, 0.96], [0.88, 8.5, 5.21], [4.41, 7.24, 8.53], [5.74, 7.7, 0.37], [1.53, 6.26, 9.06], [7.0, 5.68, 8.47], [7.38, 8.8, 1.99], [7.07, 1.98, 8.69], [4.81, 3.33, 3.69], [4.02, 1.6, 8.68], [10.24, 6.29, 3.48]], "La": [[2.15, 9.77, 10.12], [6.52, 9.39, 7.0], [4.24, 4.04, 6.78], [0.39, 3.0, 8.83], [2.76, 6.48, 1.46], [8.91, 10.19, 4.21], [9.22, 6.99, 10.66], [4.16, 10.02, 2.95], [9.05, 10.64, 10.31]], "O": [[2.46, 0.62, 4.36], [0.73, 5.16, 4.38], [4.16, 3.53, 0.68], [5.58, 8.28, 9.29], [0.47, 2.47, 3.59], [1.53, 5.27, 10.47], [6.62, 7.22, 2.0], [0.16, 10.51, 2.71], [9.38, 3.9, 1.87], [9.43, 9.5, 8.09], [2.59, 8.74, 5.13], [1.89, 4.22, 2.05], [0.02, 7.07, 8.78], [0.38, 0.53, 9.32], [9.7, 4.68, 10.22], [7.06, 4.94, 10.16], [4.76, 9.13, 0.82], [0.67, 2.78, 0.46], [7.32, 8.84, 0.22], [6.86, 3.26, 1.3], [10.59, 8.94, 0.29], [3.22, 3.55, 4.42], [4.68, 10.16, 5.49], [10.3, 4.47, 6.81], [8.55, 3.05, 4.81], [8.06, 7.08, 8.55], [2.64, 2.28, 9.53], [0.26, 7.24, 6.32], [7.31, 0.45, 5.61], [2.54, 1.13, 1.69], [0.35, 7.88, 3.68], [3.52, 1.7, 6.96], [0.02, 6.17, 1.78], [4.88, 6.17, 0.41], [2.84, 7.41, 9.31], [6.66, 10.06, 2.92], [5.76, 3.17, 5.18], [5.16, 1.77, 2.95], [7.63, 5.24, 6.77], [8.3, 8.02, 6.1], [6.42, 0.65, 0.5], [5.44, 2.63, 8.59], [9.05, 8.62, 2.34], [2.93, 6.02, 5.66], [2.07, 8.71, 1.68], [4.51, 7.96, 6.94], [6.93, 0.18, 8.78], [8.72, 5.95, 4.21], [2.0, 10.14, 7.45], [0.01, 9.9, 5.66], [4.26, 0.02, 9.32], [5.26, 5.72, 8.18], [6.0, 6.71, 4.94], [8.46, 1.42, 2.67], [8.4, 2.33, 9.83], [1.95, 5.05, 7.78], [5.29, 4.8, 2.75], [7.75, 2.66, 7.19], [4.18, 7.43, 3.35], [10.5, 1.65, 6.99]], "Ti": [[2.55, 2.72, 0.69], [3.89, 7.46, 5.3], [0.99, 5.57, 6.25], [3.09, 0.12, 6.01], [6.7, 1.5, 2.0], [0.17, 0.0, 7.45]]}}, "density": {"method": "The volume that VASP's r²SCAN+rVV10 gave after the learned potential's quench.", "known_error": "It was 4% from the measured density (root mean square) in 45 oxide glasses and dense films.", "g_per_cm3": 4.26}, "thermal_conductivity": {"method": "Calculated by the harmonic theory of Allen and Feldman, in r²SCAN+rVV10 without spin, by our plane-wave PAW DFT code. That relaxed the cell's atoms again at its volume, to 0.003 eV/Å, and found its force constants by perturbation theory, at 500 eV and Γ. They were interpolated to 4×4×4 wavevectors, with the long-ranged forces of the Born charges. A mode's diffusivity sums its couplings to the others by the heat flux, and we gave that sum's delta function a Gaussian's standard deviation of 1.3 meV, which is four spacings of the lower half of the modes. The modes have Bose–Einstein statistics, and the structure is frozen at every temperature. Anharmonicity, the long free paths of sound waves, any electrons' heat and a film's interfaces are left out.", "known_error": "It usually reads low, and it failed its check on films. For about 55 bulk oxide glasses at room temperature, it gave a median 0.8 of the measured value, and 0.65 to 1.1 for eight in ten. About a quarter of those were measured as diffusivities, which we multiplied by our own heat capacities. For 19 oxide and nitride films the median was 0.8 too, but that range was 0.5 to 1.6, and it predicted the changes between one laboratory's films no better than assuming none. In–Zn and In–Ga–Zn oxides read 0.45 to 0.75, and no oxide of Hf or Zr could be checked. Other temperatures are nearly unchecked, and the cold values can be much lower still, as Si₃N₄'s was at 100 K.", "at_300_k_w_per_m_k": 1.03, "along_x_y_and_z_at_300_k_w_per_m_k": [1.09, 0.969, 1.04], "by_temperature_w_per_m_k": {"100 K": 0.444, "150 K": 0.661, "200 K": 0.825, "250 K": 0.944, "300 K": 1.03, "400 K": 1.14, "500 K": 1.2, "600 K": 1.24}}, "dielectric_response": {"method": "Perturbation theory in r²SCAN+rVV10 by our DFT code, on a shifted 2×2×2 mesh, with the ions' part from the harmonic modes at Γ. One soft mode can dominate that part in a cell.", "known_error": "These weren't themselves checked against measurements. In 356 oxide cells both constants were a median 2% above those of a method in VASP, whose static constant erred by about 25% against measured oxides. That one was 1.6 to 1.8 times too high for five of nine films with much La or Zr, and only 0.4 to 0.6 of the four highest measured constants, those of Nb₂O₅, SrTa₂O₆, LaLuO₃ and a bismuth borate.", "electronic_dielectric_constant": 3.54, "static_dielectric_constant": 13.6, "mean_born_charges_e": {"Al": 2.84, "La": 4.1, "O": -2.12, "Ti": 4.12}}, "run_times": ["r²SCAN+rVV10 relaxation, perturbation theory with a field and Allen–Feldman sums in our DFT code (98 atoms): 578 s on 16 vCPUs (AMD EPYC)."]}